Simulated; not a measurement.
{"material": "amorphous SiO₂/largely crystalline HfO₂ with an oxide layer of Li, at 3.6×10¹⁴ cations/cm²", "family": "thinner and thicker dipole layers between amorphous silica and largely crystalline hafnia", "design": {"dopant": "Li", "codopant": null, "share": 50, "cations": 4}, "added_cations_1e14_per_cm2": {"Li": 3.63}, "method": "Learned potentials made this structure. NEP89 quenched the two films, and PET-MAD relaxed them, and then, with every mass set to 25 u, melted the middle of the stack at 5000 K, held it at 3200 K for 4.5 ps, cooled it to 1400 K in 9 ps and then to 100 K, and relaxed it. r²SCAN at 500 eV (PAW, Γ point, dipole correction) then relaxed it for up to 12 steps, towards 0.12 eV/Å. Atoms tagged 0 stayed where the potentials put them, and those tagged 2 moved as one body. The undoped stacks' and crystalline oxides' values were calculated beforehand in the DFT code, with the same PAW files. A threshold shift is the vacuum step of a blank, which is the same stack with a layer of HfO₂, less this stack's. The blank's layer has as many cations as this one. What HSE06 adds to the blank is taken from a blank with eight. No cell was tested for whether bonds still join the silica to the hafnia.", "check_against_measurements": "At this dose the method failed its check. With La, Al and Y, mean shifts from the blank were 0.165 V off, where predicting no shift gives 0.166, though the three came out in the measured order. From the stack with no layer, which wasn't the check's zero, they were 0.05 V off. The measured values were interpolated or scaled from other doses, and the other elements and quantities are unchecked at this one. No measured shift was compared for Li.", "limits": "There is no silicon channel, gate metal or fixed charge, and the layer was put at the interface by hand. The potentials have no explicit long-range electrostatics. PET-MAD's energies favour large dipoles more than r²SCAN's do, so it probably exaggerates differences between layers. The slab's free faces can set its gap. The melt's height is fixed by an assumed volume for each oxide, which the added thickness mostly repeats.", "note": "This is one small glass. Its step scatters from glass to glass by 0.6 to 1.2 V, depending on the layer, so only the mean of many is a prediction. A state's shares are as the DFT code divides it among the atoms, and another division would give other shares.", "zero_of_the_shifts": "The blank only adds HfO₂ to HfO₂, which should shift nothing, yet its vacuum step lies 0.21 ± 0.05 V from that of the stack with no layer, for an unknown cause. So the zero of these shifts is unsure by about that much, and those from the blank were mostly more negative than the measured ones.", "threshold_shift_of_all_cells_V": {"mean": -0.721, "standard_error": 0.085, "cells": 127, "mean_from_the_stack_with_no_layer": -0.509}, "r2SCAN": {"vacuum_step_hafnia_less_silica_eV": -1.583, "slab_gap_eV": 3.79, "highest_filled_state_shares": {"O": 0.93, "Si": 0.05, "Hf": 0.0, "Li": 0.02}, "lowest_empty_state_shares": {"O": 0.39, "Si": 0.0, "Hf": 0.61, "Li": 0.0}, "threshold_shift_V": 0.596, "largest_force_left_eV_per_angstrom": 0.108, "dopants": {"Li": {"effective_coordination_number": 3.04, "oxygen_bond_angstrom": 1.941, "share_of_its_oxygens_on_Si": 0.38, "share_of_its_oxygens_on_Hf": 0.85}}, "Si_O_Si_bridges": 42, "oxygens_on_one_Si": 12, "O_O_bonds": 0}, "structure_from_the_learned_potentials": {"cell_angstrom": [10.5, 10.5, 27.0], "elements": "O O Si O O O O O O Si Si O Si Si Si O O O Si O O O Si O O O Si Si O O Si O O O Si O Si O O Si O O O O O Si O Si O Si Si O O Si Si Si O O O O O Si O O O O Si Si O O O O Hf Hf O Hf O O Hf O Hf O O Hf Hf O Hf O Hf O O O O O O Hf O O O O O Hf O Hf O O Hf Hf O O Hf O O O O O O O O O Hf O O O O Hf O O Hf Hf Hf O O Hf O Hf Hf O O O O O Hf O Li Li O Li O Li", "tags": "100001000111110101000100000111101001000111011101100111001001000100101010111212121111222121222211111122111121212122212122121122121111222222221122111111", "positions_angstrom": [[5.32, 4.467, 10.217], [2.27, 1.735, 8.415], [4.449, 5.534, 6.217], [8.019, 7.15, 5.225], [8.524, 3.012, 6.449], [0.494, 2.962, 10.844], [5.318, 6.712, 5.476], [0.569, 9.319, 8.665], [6.514, 10.289, 7.715], [3.046, 0.786, 9.525], [2.041, 8.148, 11.887], [5.7, 8.801, 9.664], [1.608, 2.049, 11.518], [2.06, 0.245, 13.626], [6.81, 8.898, 8.532], [9.358, 3.804, 13.336], [5.598, 1.404, 5.852], [8.322, 9.048, 9.166], [6.651, 0.181, 6.117], [6.735, 7.722, 7.423], [9.37, 0.597, 7.868], [7.998, 2.596, 16.801], [8.494, 4.187, 7.562], [1.124, 5.967, 8.34], [9.398, 8.479, 6.916], [2.342, 7.92, 7.194], [1.857, 1.486, 6.827], [9.725, 3.754, 10.202], [4.411, 1.163, 10.15], [1.719, 4.405, 13.415], [8.394, 1.582, 15.607], [7.057, 4.287, 8.262], [2.139, 5.296, 10.784], [2.818, 5.676, 6.123], [5.484, 4.293, 8.607], [3.061, 2.742, 11.81], [4.62, 2.615, 6.35], [8.17, 0.663, 5.68], [8.886, 5.684, 7.146], [5.118, 8.404, 11.106], [3.496, 8.425, 11.233], [6.481, 4.813, 12.69], [1.88, 10.378, 6.595], [3.41, 8.445, 17.531], [8.369, 3.16, 10.857], [0.96, 6.11, 9.985], [4.791, 5.529, 7.813], [2.457, 5.367, 12.385], [5.634, 6.876, 11.282], [1.972, 9.331, 7.829], [1.638, 6.504, 6.874], [4.07, 5.189, 12.537], [1.14, 1.538, 13.047], [5.402, 5.335, 11.598], [9.27, 1.555, 6.545], [6.573, 7.714, 5.803], [10.063, 5.357, 10.387], [0.367, 1.914, 6.268], [4.869, 4.063, 5.618], [5.798, 2.105, 12.196], [4.868, 2.918, 7.951], [9.285, 6.987, 6.263], [3.149, 9.836, 8.821], [7.647, 1.907, 14.229], [9.59, 3.572, 8.59], [6.321, 9.27, 5.33], [4.269, 2.051, 12.689], [9.541, 9.507, 8.172], [1.866, 0.703, 10.695], [3.066, 2.214, 6.03], [1.054, 7.618, 10.663], [0.346, 6.641, 5.872], [5.0, 4.704, 17.671], [7.062, 6.973, 16.249], [10.101, 0.172, 18.01], [3.158, 0.645, 20.238], [6.608, 0.388, 18.197], [8.408, 9.736, 19.759], [4.892, 9.886, 17.675], [6.657, 7.331, 21.773], [7.591, 3.172, 12.692], [3.784, 8.344, 14.565], [8.767, 7.899, 16.809], [8.217, 9.63, 17.633], [10.158, 5.892, 20.249], [3.154, 4.518, 21.723], [8.411, 3.228, 21.346], [6.614, 8.003, 14.646], [4.909, 8.479, 21.343], [10.35, 4.527, 15.956], [1.409, 7.008, 19.957], [4.907, 1.763, 19.952], [4.908, 7.01, 19.955], [3.156, 9.769, 21.706], [4.986, 0.18, 15.762], [8.699, 4.309, 17.458], [10.153, 5.713, 18.166], [2.041, 0.493, 15.237], [0.049, 3.003, 17.95], [6.299, 8.472, 17.462], [10.156, 7.33, 21.772], [3.158, 5.892, 20.249], [3.082, 0.805, 17.814], [1.281, 4.696, 17.491], [3.653, 0.538, 13.178], [1.54, 6.442, 16.275], [6.657, 5.895, 20.246], [3.765, 1.835, 15.9], [10.162, 2.078, 21.766], [4.975, 2.953, 16.94], [8.408, 8.482, 21.344], [4.268, 2.787, 14.178], [8.413, 4.487, 19.766], [1.412, 1.762, 19.947], [1.404, 9.734, 19.759], [2.084, 3.045, 16.286], [6.66, 9.774, 21.715], [1.569, 9.393, 12.864], [4.914, 9.735, 19.76], [10.163, 4.52, 21.724], [0.882, 1.415, 17.13], [3.158, 2.075, 21.773], [6.776, 5.543, 18.099], [7.994, 5.302, 15.892], [4.904, 4.484, 19.767], [4.908, 3.228, 21.348], [10.088, 1.727, 15.493], [6.659, 4.521, 21.717], [3.324, 7.163, 16.08], [5.368, 9.378, 14.167], [0.353, 3.417, 14.421], [3.181, 5.493, 18.06], [8.407, 7.011, 19.955], [10.16, 0.643, 20.24], [6.658, 2.081, 21.769], [1.408, 8.478, 21.344], [6.658, 0.645, 20.241], [3.161, 7.328, 21.775], [10.158, 9.772, 21.714], [8.41, 1.762, 19.953], [2.102, 6.874, 12.892], [4.956, 5.907, 15.996], [1.411, 3.227, 21.345], [1.408, 4.483, 19.764], [6.073, 1.38, 10.433], [5.016, 4.624, 14.205], [8.127, 0.034, 15.908], [1.698, 8.475, 18.378], [5.729, 9.37, 12.227], [10.097, 6.604, 16.228]]}, "structure_after_r2SCAN": {"cell_angstrom": [10.5, 10.5, 27.0], "elements": "O O Si O O O O O O Si Si O Si Si Si O O O Si O O O Si O O O Si Si O O Si O O O Si O Si O O Si O O O O O Si O Si O Si Si O O Si Si Si O O O O O Si O O O O Si Si O O O O Hf Hf O Hf O O Hf O Hf O O Hf Hf O Hf O Hf O O O O O O Hf O O O O O Hf O Hf O O Hf Hf O O Hf O O O O O O O O O Hf O O O O Hf O O Hf Hf Hf O O Hf O Hf Hf O O O O O Hf O Li Li O Li O Li", "tags": "100001000111110101000100000111101001000111011101100111001001000100101010111212121111222121222211111122111121212122212122121122121111222222221122111111", "positions_angstrom": [[5.316, 4.449, 10.212], [2.27, 1.735, 8.415], [4.449, 5.534, 6.217], [8.019, 7.15, 5.225], [8.524, 3.012, 6.449], [0.488, 2.917, 10.839], [5.318, 6.712, 5.476], [0.569, 9.319, 8.665], [6.514, 10.289, 7.715], [3.048, 0.782, 9.516], [2.046, 8.065, 11.857], [5.687, 8.767, 9.641], [1.611, 2.007, 11.498], [2.073, 0.148, 13.564], [6.81, 8.898, 8.532], [9.37, 3.709, 13.297], [5.598, 1.404, 5.852], [8.318, 9.055, 9.166], [6.651, 0.181, 6.117], [6.735, 7.722, 7.423], [9.37, 0.597, 7.868], [8.029, 2.362, 16.691], [8.494, 4.187, 7.562], [1.124, 5.967, 8.34], [9.398, 8.479, 6.916], [2.342, 7.92, 7.194], [1.857, 1.486, 6.827], [9.724, 3.723, 10.201], [4.402, 1.16, 10.16], [1.715, 4.322, 13.38], [8.436, 1.358, 15.489], [7.057, 4.287, 8.262], [2.143, 5.237, 10.752], [2.818, 5.676, 6.123], [5.484, 4.293, 8.607], [3.057, 2.698, 11.796], [4.62, 2.615, 6.35], [8.17, 0.663, 5.68], [8.886, 5.684, 7.146], [5.122, 8.344, 11.084], [3.504, 8.334, 11.211], [6.489, 4.741, 12.684], [1.88, 10.378, 6.595], [3.426, 8.207, 17.415], [8.368, 3.116, 10.839], [0.959, 6.065, 9.975], [4.791, 5.529, 7.813], [2.456, 5.29, 12.357], [5.672, 6.834, 11.285], [1.972, 9.331, 7.829], [1.638, 6.504, 6.874], [4.073, 5.143, 12.521], [1.152, 1.459, 13.019], [5.417, 5.293, 11.599], [9.27, 1.555, 6.545], [6.573, 7.714, 5.803], [10.065, 5.321, 10.399], [0.367, 1.914, 6.268], [4.869, 4.063, 5.618], [5.812, 2.041, 12.162], [4.868, 2.918, 7.951], [9.285, 6.987, 6.263], [3.149, 9.836, 8.821], [7.715, 1.709, 14.103], [9.59, 3.572, 8.59], [6.321, 9.27, 5.33], [4.278, 1.971, 12.632], [9.541, 9.507, 8.172], [1.861, 0.668, 10.669], [3.066, 2.214, 6.03], [1.051, 7.569, 10.641], [0.346, 6.641, 5.872], [5.025, 4.486, 17.565], [7.092, 6.753, 16.099], [10.115, -0.073, 17.893], [3.185, 0.368, 20.126], [6.636, 0.127, 18.087], [8.434, 9.46, 19.647], [4.901, 9.656, 17.566], [6.683, 7.055, 21.661], [7.602, 3.094, 12.667], [3.867, 8.16, 14.498], [8.785, 7.656, 16.682], [8.244, 9.393, 17.506], [10.184, 5.616, 20.137], [3.18, 4.242, 21.611], [8.438, 2.951, 21.234], [6.683, 7.791, 14.491], [4.936, 8.203, 21.231], [10.358, 4.318, 15.883], [1.436, 6.732, 19.845], [4.933, 1.487, 19.84], [4.935, 6.734, 19.843], [3.182, 9.492, 21.594], [5.027, -0.002, 15.675], [8.71, 4.082, 17.349], [10.166, 5.471, 18.069], [2.055, 0.312, 15.177], [0.078, 2.762, 17.852], [6.295, 8.23, 17.304], [10.183, 7.054, 21.66], [3.184, 5.615, 20.137], [3.129, 0.562, 17.723], [1.305, 4.459, 17.4], [3.652, 0.465, 13.121], [1.562, 6.231, 16.191], [6.684, 5.618, 20.134], [3.798, 1.648, 15.802], [10.188, 1.802, 21.654], [4.981, 2.721, 16.9], [8.434, 8.206, 21.232], [4.287, 2.685, 14.136], [8.439, 4.21, 19.654], [1.438, 1.486, 19.835], [1.43, 9.458, 19.647], [2.103, 2.836, 16.2], [6.687, 9.498, 21.603], [1.566, 9.313, 12.808], [4.94, 9.459, 19.648], [10.189, 4.244, 21.612], [0.9, 1.181, 17.026], [3.184, 1.798, 21.661], [6.808, 5.295, 17.992], [7.97, 5.046, 15.766], [4.93, 4.208, 19.655], [4.934, 2.951, 21.236], [10.118, 1.513, 15.386], [6.685, 4.245, 21.605], [3.346, 6.934, 15.968], [5.447, 9.201, 14.118], [0.37, 3.245, 14.338], [3.207, 5.267, 17.955], [8.433, 6.735, 19.843], [10.186, 0.367, 20.128], [6.684, 1.804, 21.657], [1.435, 8.202, 21.232], [6.684, 0.369, 20.129], [3.187, 7.052, 21.663], [10.184, 9.496, 21.602], [8.436, 1.486, 19.841], [2.085, 6.793, 12.865], [4.982, 5.687, 15.881], [1.437, 2.95, 21.233], [1.435, 4.206, 19.652], [6.082, 1.196, 10.47], [5.026, 4.524, 14.166], [8.157, -0.196, 15.782], [1.708, 8.187, 18.264], [5.741, 9.34, 12.174], [10.132, 6.38, 16.071]]}, "run_times": ["melt and quench of 2 cells with the learned potential PET-MAD, 64 runs (150 atoms): 2,123 to 4,184 s each on 4 vCPUs (AMD EPYC, Intel Xeon).", "r²SCAN relaxation, 127 runs (150 atoms): 63 to 584 s each on 16 vCPUs (AMD EPYC, Intel Xeon).", "HSE06 single point, 4 runs (150 atoms): 293 to 664 s each on 16 vCPUs (AMD EPYC)."]}